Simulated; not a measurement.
{"formula": "La3Si6N11", "space_group": "P4bm", "property": "dielectric response", "method": {"name": "r²SCAN perturbation theory, at 0 K", "program": "dft", "known_error": "In our tests against measurements, in r²SCAN, electronic permittivities of main-group and closed-shell compounds were typically 4% too high (65 crystals), and static ones under 20 were 4% off (85, mostly measured at room temperature)."}, "notes": ["The indices and the reflectance, at normal incidence, hold well below the gap and above the vibrations, and the polarisability is by Clausius and Mossotti's relation. A single permittivity is a mean over directions, and the single index and the reflectance follow from the mean electronic permittivity. The principal indices are listed lowest first, and the birefringence is their spread.", "Tensors have x along a and y in the plane of a and b, and a Born tensor is that of the atom at its site's listed position, with a row for each direction of the field. An element's sites are numbered in the structure's order.", "The listed frequencies are harmonic, at Γ and transverse, with each degenerate set given once. Stability away from Γ wasn't calculated.", "The static permittivity is for a cell that keeps its shape, so it leaves out any part from a piezoelectric strain.", "The remaining notes are on the crystal's structure and ground state.", "The gap in r²SCAN is typically 20 to 30% too narrow, by our tests."], "caution": "Some of these results are doubtful; see the notes after them.", "structure": {"cell": {"a": 10.197, "c": 4.85}, "sites": [["La", "2a", 0, 0, 0], ["La", "4c", 0.181, 0.681, 0.0132], ["Si", "4c", 0.3833, 0.8833, 0.0442], ["Si", "8d", 0.0783, 0.2094, 0.5344], ["N", "2b", 0.5, 0, 0.0696], ["N", "4c", 0.3463, 0.8463, 0.6981], ["N", "8d", 0.0744, 0.233, 0.1817], ["N", "8d", 0.0799, 0.822, 0.6406]], "relaxed_in": "r²SCAN", "starting_structure": "a measured one from the Crystallography Open Database"}, "values": {"static_permittivity": 14.1, "electronic_permittivity": 5.12, "ionic_permittivity": 9.0, "refractive_index": 2.26, "principal_refractive_indices": [2.214, 2.288, 2.288], "birefringence": 0.074, "reflectance_below_the_gap": 0.15, "electronic_polarisability_Å3_per_formula_unit": 34.8, "static_permittivity_tensor": [[14.9, 0, 0], [0, 14.9, 0], [0, 0, 12.6]], "electronic_permittivity_tensor": [[5.24, 0, 0], [0, 5.24, 0], [0, 0, 4.9]], "born_charges_e": [{"site": "La1", "mean": 3.88, "tensor": [[4.04, -0.02, 0], [0.02, 4.04, 0], [0, 0, 3.57]]}, {"site": "La2", "mean": 4.01, "tensor": [[4.33, -0.16, -0.19], [-0.16, 4.33, -0.19], [-0.18, -0.18, 3.37]]}, {"site": "Si1", "mean": 3.28, "tensor": [[3.54, 0.44, 0.09], [0.44, 3.54, 0.09], [0.01, 0.01, 2.77]]}, {"site": "Si2", "mean": 3.22, "tensor": [[3.26, 0.45, 0.09], [0.24, 2.82, -0.32], [0.07, -0.3, 3.58]]}, {"site": "N1", "mean": -3.07, "tensor": [[-3.96, -0.61, 0], [-0.61, -3.96, 0], [0, 0, -1.29]]}, {"site": "N2", "mean": -2.65, "tensor": [[-2.45, 0.52, -0.27], [0.52, -2.45, -0.27], [-0.16, -0.16, -3.04]]}, {"site": "N3", "mean": -2.87, "tensor": [[-2.67, -0.28, 0.08], [-0.22, -2.88, 0.33], [0.06, 0.32, -3.06]]}, {"site": "N4", "mean": -2.88, "tensor": [[-3.44, -0.14, -0.15], [-0.05, -2.56, 0.19], [-0.19, 0.08, -2.64]]}], "infrared_active_frequencies_cm-1": [76, 99, 115, 144, 155, 166, 174, 193, 198, 219, 241, 261, 278, 301, 314, 358, 399, 406, 419, 439, 445, 469, 473, 484, 518, 540, 545, 561, 567, 617, 633, 641, 671, 702, 704, 751, 828, 845, 852, 927, 928, 938, 978, 980, 1000, 1144], "permittivity_that_each_adds": [0.0, 0.33, 0.62, 0.0, 0.22, 0.52, 0.98, 1.45, 0.78, 0.04, 0.05, 0.12, 0.05, 0.1, 0.06, 0.01, 0.31, 0.0, 0.25, 0.11, 0.35, 0.0, 0.36, 0.12, 0.14, 0.15, 0.01, 0.01, 0.02, 0.08, 0.12, 0.11, 0.02, 0.0, 0.16, 0.23, 0.46, 0.23, 0.01, 0.01, 0.14, 0.04, 0.07, 0.1, 0.02, 0.06], "other_optical_frequencies_cm-1": [82, 112, 117, 137, 182, 191, 211, 229, 236, 251, 285, 288, 296, 335, 348, 398, 403, 417, 438, 445, 480, 484, 506, 554, 565, 585, 637, 638, 687, 703, 724, 745, 813, 855, 875, 920, 922, 960, 969, 988, 1033], "highest_polar_longitudinal_frequency_cm-1": 1163}, "ground_state": {"method": "r²SCAN", "program": "dft", "energy_above_hull_meV_per_atom": 0, "magnetic_order": "none"}, "notes_on_the_results": {"notes": ["The k-mesh may be coarse for the vibrations. It wasn't refined further, since a small error in their forces would change the static permittivity by under 4%.", "Of the 9.00 that the ions add to the mean permittivity, 1.45 comes from the vibration at 193 cm⁻¹ (kinetic energy 41% N, 33% Si and 26% La), 0.98 from that at 174 cm⁻¹ (48% La, 27% Si and 25% N) and 0.78 from that at 198 cm⁻¹ (58% La, 21% Si and 21% N). The lowest vibration that adds 0.1 or more is at 99 cm⁻¹ (91% La), and adds 0.33. The polar vibrations' mean frequency, weighted by what each adds and taken over inverse squares, is 203 cm⁻¹.", "The lowest optical vibration's kinetic energy is 92% La, and the highest one's 83% N and 17% Si."]}, "run_times": {"this_property": ["r²SCAN DFPT Γ-point phonons, permittivity and Born charges with their ground state (40 atoms, 24 k-points, further k-points of its own for the field's response): 2.2 min on 16 vCPUs (AMD EPYC)."]}}